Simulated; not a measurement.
{"formula": "Cs3In2Br9", "space_group": "P6_3/mmc", "property": "electric field gradients and quadrupole couplings", "method": {"name": "r²SCAN+rVV10", "program": "dft", "known_error": "In our tests on 74 crystals, 83 quadrupole couplings of various elements lay typically 10% from the measured ones, and within 25% four times in five, though small ones can be far off."}, "notes": ["The gradients are for atoms at rest. Vzz is the tensor's principal value of largest size. A coupling is the size of eQVzz/h, for the isotope's tabulated quadrupole moment Q (Stone, IAEA, INDC(NDS)-0833, 2021). A site's number counts its element's sites in the structure's order.", "Spin–orbit coupling is left out, which can move the gradients at and beside In. In our tests it moved some heavy elements' by next to nothing, and Bi's in Bi₂Se₃ by over half.", "The remaining notes are on the crystal's structure and ground state.", "The gap of a halide in r²SCAN+rVV10 is typically 25 to 35% too narrow, by our tests."], "structure": {"cell": {"a": 7.658, "c": 19.155}, "sites": [["Cs", "2b", 0, 0, 0.25], ["Cs", "4f", "1/3", "2/3", 0.0768], ["In", "4f", "1/3", "2/3", 0.6528], ["Br", "6h", 0.5073, 0.0146, 0.25], ["Br", "12k", 0.1645, 0.329, 0.5853]], "relaxed_in": "r²SCAN+rVV10", "starting_structure": "a calculated one from the Materials Cloud three-dimensional crystals database, as copied in the data set Massive Atomic Diversity"}, "values": {"sites": {"Cs1": {"Vzz_1e21_V_per_m2": -1.67, "asymmetry": 0.0, "isotope": "133Cs", "quadrupole_coupling_size_MHz": 0.139, "highest_NQR_line_MHz": 0.03}, "Cs2": {"Vzz_1e21_V_per_m2": 3.23, "asymmetry": 0.0, "isotope": "133Cs", "quadrupole_coupling_size_MHz": 0.268, "highest_NQR_line_MHz": 0.057}, "In": {"Vzz_1e21_V_per_m2": 4.44, "asymmetry": 0.0, "isotope": "115In", "quadrupole_coupling_size_MHz": 83.0, "highest_NQR_line_MHz": 13.8}, "Br1": {"Vzz_1e21_V_per_m2": -19.1, "asymmetry": 0.09, "Vzz_axis": "at right angles to c", "isotope": "79Br", "quadrupole_coupling_size_MHz": 143, "highest_NQR_line_MHz": 71.6}, "Br2": {"Vzz_1e21_V_per_m2": 28.8, "asymmetry": 0.0, "Vzz_axis": "towards a neighbouring In", "isotope": "79Br", "quadrupole_coupling_size_MHz": 215, "highest_NQR_line_MHz": 107}}}, "ground_state": {"method": "r²SCAN+rVV10", "program": "dft", "energy_above_hull_meV_per_atom": 0, "magnetic_order": "none"}, "notes_on_the_results": {"notes": ["By Löwdin's projections, Br1's p orbital along the axis of Vzz holds 1.88 electrons, and the two across it 1.72 each on average; Br2's p orbital along the axis of Vzz holds 1.62 electrons, and the two across it 1.86 each on average. These counts move charge from anions to cations, so they compare only between sites with like neighbours, and to about 0.03 electron. In our tests such counts followed large changes of a gradient, but not always those of about 10%."]}, "run_times": {"this_property": ["r²SCAN+rVV10 single point with electric field gradients (28 atoms, 50 k-points): 14 s on 16 vCPUs (AMD EPYC).", "r²SCAN+rVV10 single point (28 atoms, 50 k-points): 24 s on 16 vCPUs (AMD EPYC).", "Together these used 10 vCPU-minutes."]}}